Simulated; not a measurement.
{"formula": "La2ZnTe", "space_group": "Cmcm", "property": "Bader charges", "method": {"name": "r²SCAN+rVV10, with Bader's analysis of the density", "program": "our DFT code", "known_error": "In our tests on over 100 crystals, our DFT code's and VASP's mean charges of an element differed by 0.01 e in the median, and by about 0.3 e at most, in perchlorates, where our DFT code's match a calculation with all the electrons."}, "notes": ["Sites are numbered by element in the order of the structure's list, and are given only where an element's atoms differ by 0.05 e or more.", "A Bader charge is not an oxidation state: in a salt it's usually smaller, and in an alloy it also counts how the atoms share the space.", "Our own script averages the atoms' charges, and gives any maximum of the density on a bond between two like atoms of a non-metal or metalloid to those atoms.", "Electrons between the atoms, as in an electride, count as an atom's unless the density has a maximum there.", "The values leave out spin–orbit coupling.", "The remaining notes are on the crystal's structure and ground state.", "r²SCAN+rVV10 can give a metal moments that are too large, or that the real one lacks, and can choose the wrong order."], "values": {"mean_charges_e": {"La": 1.33, "Zn": -1.23, "Te": -1.42}, "charges_of_unlike_sites_e": {"La1": 1.21, "La2": 1.44}, "mean_basin_volumes_Å3": {"La": 26.7, "Zn": 30.3, "Te": 40.9}}, "structure": {"cell": {"a": 4.43, "b": 24.702, "c": 4.552}, "sites": [["La", "4c", 0, 0.0619, 0.25], ["La", "4c", 0, 0.3259, 0.25], ["Zn", "4c", 0, 0.4641, 0.25], ["Te", "4c", 0, 0.1935, 0.25]], "relaxed_in": "r²SCAN+rVV10", "starting_structure": "a calculated one from the Alexandria database"}, "ground_state": {"method": "r²SCAN+rVV10", "program": "our DFT code", "energy_above_hull_meV_per_atom": 68, "magnetic_order": "antiferromagnetic"}, "run_times": {"this_property": ["Our DFT code, r²SCAN+rVV10 single point with Bader charges (16 atoms, 216 k-points, spin-polarised): 2.6 min on 16 vCPUs (AMD EPYC)."]}}